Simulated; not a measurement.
{"formula": "FeNiPt", "space_group": "Cc", "property": "electric field gradients and quadrupole couplings", "method": {"name": "r²SCAN", "program": "our DFT code", "known_error": "These runs use our DFT code's usual PAW data, as the ground state did."}, "notes": ["The gradients are for atoms at rest. Vzz is the tensor's principal value of largest size. A coupling is the size of eQVzz/h, for the isotope's tabulated quadrupole moment Q (Stone, IAEA, INDC(NDS)-0833, 2021).", "Spin–orbit coupling is left out, which can move the gradients at and beside Pt. In our tests it moved some heavy elements' by next to nothing, and Bi's in Bi₂Se₃ by over half.", "We haven't compared a gradient at Pt with measurement, so the known error doesn't cover it.", "The gradients are those of the magnetic state, whose order, uneven filling of the orbitals or slight distortion can give a site a gradient or an asymmetry that the structure's symmetry forbids. Where it makes a site's atoms differ, the largest is given. An NQR line leaves out the hyperfine field of that order, which would split it.", "The remaining notes are on the crystal's structure and ground state.", "r²SCAN puts the magnetic metals Cr, Fe and Co too low in energy beside many of their compounds, so one that has been made can seem unstable, most of all where that element is among its competing phases.", "r²SCAN can give a metal moments that are too large, or that the real one lacks, and can choose the wrong order."], "caution": "Some of these results are doubtful; see the notes after them.", "values": {"sites": {"Fe": {"Vzz_1e21_V_per_m2": 2.16, "asymmetry": 0.74}, "Ni": {"Vzz_1e21_V_per_m2": 3.29, "asymmetry": 0.25, "isotope": "61Ni", "quadrupole_coupling_size_MHz": 12.9, "highest_NQR_line_MHz": 6.5}, "Pt": {"Vzz_1e21_V_per_m2": 6.11, "asymmetry": 0.18, "Vzz_axis": "at 58° to its shortest bond (to Ni)"}}}, "structure": {"cell": {"a": 7.785, "b": 4.572, "c": 5.207, "beta": 123.77}, "sites": [["Fe", "4a", 0, 0.0996, 0], ["Ni", "4a", 0.172, 0.4046, 0.4979], ["Pt", "4a", 0.3363, 0.0979, 0.9954]], "relaxed_in": "r²SCAN", "starting_structure": "a calculated one from the Alexandria database"}, "ground_state": {"method": "r²SCAN", "program": "our DFT code", "energy_above_hull_meV_per_atom": 81, "magnetic_order": "ferromagnetic"}, "notes_on_the_results": {"notes": ["By Löwdin's projections in our DFT code, Pt's d orbitals hold 9.08 electrons, and dxy + dx²−y² − (dxz + dyz)/2 − dz² is −0.01, with z along the axis of Vzz. These counts move charge from anions to cations, so they compare only between sites with like neighbours, and to about 0.03 electron. A positive imbalance makes Vzz more positive, but uneven p orbitals, which aren't counted, often outweigh it.", "The gradient at Pt is what is left of large parts that cancel.", "The gradient at Ni is less sure than the known error says. In our repeats of gradients over 0.3 × 10²¹ V/m² that passed our other checks, our DFT code's and VASP's sizes differed by over a quarter at 17 of 48 sites of Ni, against 4% of the sites of most other elements.", "At Fe and Ni, a coarser mesh of k-points may change the gradient by up to a quarter, or by 0.04 × 10²¹ V/m² where it is small."]}, "run_times": {"this_property": ["Our DFT code, r²SCAN single point with electric field gradients (6 atoms, 5,184 k-points, spin-polarised): 4.1 min on 16 vCPUs (Intel Xeon).", "Our DFT code, r²SCAN single point with electric field gradients on a coarser k-mesh as a check (6 atoms, 2,352 k-points, spin-polarised): 86 s on 16 vCPUs (Intel Xeon).", "Our DFT code, r²SCAN single point (6 atoms, 1,176 k-points, spin-polarised): 3.9 min on 16 vCPUs (Intel Xeon).", "Together these used 2.5 vCPU-hours."]}}